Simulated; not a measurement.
{"formula": "MgCdTe2", "space_group": "Amm2", "property": "lattice thermal conductivity", "of": {"temperature_K": 600}, "method": {"name": "the phonons' Boltzmann equation with three-phonon, four-phonon and isotope scattering, and wave-like tunnelling between branches, on forces from r²SCAN+rVV10", "program": "The DFT code, phono3py 4.13 and FourPhonon 1.3, with our own scripts for the force constants", "known_error": "In our tests near 300 K, some in PBEsol, crystals that were too anharmonic for this method or had imaginary modes came out at 0.3 to 4 times the measured value."}, "notes": ["The crystal is taken as perfectly ordered, and any mixing of its elements on one kind of site, as in a solid solution, would usually lower the conductivity, and greatly if their masses differ widely.", "An element's sites are numbered in the order in which the structure lists them.", "Wavevectors q are in the reciprocal axes of the conventional cell.", "The values leave out spin–orbit coupling.", "The remaining notes are on the crystal's structure and ground state.", "The gap in r²SCAN+rVV10 is typically 20 to 30% too narrow, by our tests.", "With spin–orbit coupling a gap in r²SCAN+rVV10 is usually too narrow, so it needn't be nearer the real one than the gap without."], "caution": "Some of these results are doubtful; see the notes after them.", "values": {"conductivity_W_per_m_K": null}, "structure": {"cell": {"a": 4.646, "b": 9.172, "c": 12.755}, "sites": [["Mg", "2a", 0, 0, 0], ["Mg", "2a", 0, 0, 0.2619], ["Cd", "4e", 0.5, 0.246, 0.5106], ["Te", "2b", 0.5, 0, 0.3804], ["Te", "2b", 0.5, 0, 0.8739], ["Te", "4d", 0, 0.2512, 0.1382]], "relaxed_in": "r²SCAN+rVV10", "starting_structure": "a calculated one from the Alexandria database"}, "ground_state": {"method": "r²SCAN+rVV10", "program": "dft", "energy_above_hull_meV_per_atom": 71, "magnetic_order": "none"}, "notes_on_the_results": {"notes": ["The conductivity isn't settled, since in displacements as large as thermal motion's at 600 K the cubic forces are 32.2% of the harmonic ones, and we trust force constants of the lattice at rest only up to 30%. Its phonons' widths are on average 5.3% of their frequencies. The fitted force constants give no imaginary phonon.", "The solution itself came to 1.02 W/(m K), as a mean over directions. That and the figures below may be far off, and count as no values. In our tests, crystals that were too anharmonic mostly came out at 0.4 to 0.9 times their measured conductivities, but CuI at 4 times. The force constants were fitted to the forces in 178 randomly displaced supercells, with Born charges found by perturbation theory with r²SCAN.", "By direction, the solution came to 1.68 W/(m K) along a, 0.67 along b and 0.69 along c.", "The heat capacity is 1.21 MJ/(m³ K). In displacements as large as classical thermal motion's, the cubic forces are 32% of the harmonic ones. The strongest bonds set that figure, which says little of a loosely held atom. Over all the modes, most of which carry little heat, the phonons' widths are on average 5.3% of their frequencies, and would be 3.1% without four-phonon scattering. Four-phonon collisions make 31% of the scattering of those that carry the heat.", "Half of the heat is carried by phonons below 22 cm⁻¹, and nine tenths below 60, in a spectrum that reaches 283 and whose widest gap runs from 159 to 204. Half is carried by free paths of over 23 nm, in modes that hold 1.2% of the heat capacity. Half is carried by phonons that are faster than 1.3 km/s, and half by those that live longer than 16 ps. These medians follow whichever modes still carry the heat, so more scattering can raise them. Those figures are of the mean over directions. In the worst one, half of the heat is carried by modes that hold 0.35% of the heat capacity, and the carriers' velocities have a median component that way of 0.88 km/s, and their lifetimes a median of 25 ps. In the best, those are 1.2%, 1.2 km/s and 11 ps.", "By frequency, in steps of 10 cm⁻¹ from zero, the shares of the heat are 14, 27, 24, 12, 10, 3, 2 and 4%, with 4% above 80. By branch, counted from the lowest at each wavevector, the first 6 carry 25, 28, 19, 9, 6 and 3%, and the other 18 together 11%.", "These are the 8 modes with the largest shares of the heat on this mesh of 1,350 wavevectors, each with its number of equivalent wavevectors, its frequency, speed and lifetime, and their joint share: branch 3 at q = (1/15, 0, 0), ×2, 16 cm⁻¹, 3.2 km/s, 49 ps, 2.4%; branch 3 at q = (1/15, 0, 1/5), ×4, 21 cm⁻¹, 2.8 km/s, 29 ps, 1.9%; branch 3 at q = (0, 1/9, 0), ×2, 11 cm⁻¹, 2.5 km/s, 80 ps, 1.9%; branch 3 at q = (1/15, 1/9, 0), ×4, 17 cm⁻¹, 2.7 km/s, 30 ps, 1.6%; branch 2 at q = (1/15, 0, 0), ×2, 8 cm⁻¹, 1.7 km/s, 120 ps, 1.6%; branch 3 at q = (0, 0, 1/5), ×2, 12 cm⁻¹, 2.2 km/s, 56 ps, 1.5%; branch 2 at q = (1/15, 1/9, 0), ×4, 10 cm⁻¹, 1.7 km/s, 68 ps, 1.4%; branch 1 at q = (1/15, 1/9, 1/5), ×8, 10 cm⁻¹, 1.2 km/s, 68 ps, 1.4%. The modes nearest Γ also stand for the longer waves that the mesh misses, so their shares, and those of the lowest frequencies, depend on the mesh. The four-phonon rates are sampled at random, so the lifetime and share of a mode that is scattered mostly that way can be far off.", "It would be 52% higher without four-phonon scattering, 1% higher with one isotope of each element, and 2% lower by relaxation times, which treat every collision as resisting the flow. Tunnelling between modes gives 8% of it, or 0.08 W/(m K), which is left out of the shares of the heat above. Our own correction for the longest sound waves, which phono3py's mesh samples poorly, gives 10% of the conductivity. In grains of 100 nm, whose walls scatter every phonon, it is 0.76 W/(m K), or 75% as much. Of the heat in those grains, tunnelling aside, half is carried below 27 cm⁻¹ and nine tenths below 72, and the lowest three branches carry 63%. With the bulk crystal's tunnelling, the conductivity within such a grain is 1.31 W/(m K) along a, 0.48 along b and 0.50 along c. Tunnelling isn't calculated again for the mean values without four-phonon scattering, with one isotope of each element and in grains, but is held at 0.08 W/(m K).", "By the fitted force constants, the lowest optical mode at Γ is 23 cm⁻¹, with 55% of its kinetic energy on Te (37% on Te3 and 13% on Te2) and 41% on Cd; and the lowest mode of the waves that double the cell, at q = (0, 1/2, 1/2), is 14 cm⁻¹, with 65% of its kinetic energy on Te (38% on Te3 and 16% on Te1) and 28% on Cd. Under 40 cm⁻¹ the fit can be off by tens of cm⁻¹, and can hide a weak instability.", "At 600 K its phonons are strongly damped. Heat then also shifts their frequencies, which is left out, and can change the value by a third or more.", "A separate calculation of its harmonic spectrum, by frozen waves, found no imaginary mode at its own wavevectors.", "The remaining notes are on the crystal's structure and ground state.", "Another structure of this formula, one from the Materials Project in space group R3m, lies 68 meV per atom below the crystal."]}, "run_times": {"this_property": ["Drawing of randomly displaced supercells: 1 s on 4 vCPUs (AMD EPYC).", "r²SCAN+rVV10 single point, 142 runs: from 9 s (40 atoms, 4 k-points) to 37 s (32 atoms, 12 k-points) on 16 vCPUs, summing to 41 min.", "r²SCAN+rVV10 single point, 40 runs: from 23 s (24 atoms, 2×2×2 k-mesh) to 34 s (32 atoms, 4 k-points) on 4 vCPUs (AMD EPYC), summing to 19 min.", "r²SCAN DFPT permittivity and Born charges with their ground state (8 atoms, 54 k-points, further k-points of its own for the field's response): 40 s on 16 vCPUs (AMD EPYC).", "phono3py and FourPhonon, phonon Boltzmann transport with three-phonon scattering and randomly sampled four-phonon processes, after a fit of force constants to given forces (8 atoms, 1,350 three-phonon q-points): 4.0 min on 16 vCPUs (AMD EPYC).", "Together these used 13 vCPU-hours."]}}